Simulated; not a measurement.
{"formula": "Mg", "space_group": "I4/mmm", "property": "optical response and colour of a metal", "method": {"name": "r²SCAN", "program": "dft", "known_error": "In our tests on 21 metals, its reflectance near 633 nm missed the measured one by 4 percentage points in the median, but by 19 to 28 in copper, TiN and AuAl₂, and in an earlier test by 38 in VN."}, "notes": ["The spectrum is that of independent particles, without local fields or spin–orbit coupling. The free electrons' damping isn't calculated, but taken as 0.1 eV. The transitions between bands are smeared by 0.1 eV, and their lifetimes, which would smooth peaks and dips, are left out.", "A reflectance is a flat surface's at normal incidence, and the colour is that of its mirror reflection in daylight. They and ε are means over polarisations. The film is free-standing and has that mean ε, and the sunlight is AM1.5G. The sphere is far smaller than the wavelength, and a value for a range is a mean over photon energy.", "The lowest plasmon is taken as the first energy at which ε₁ rises through zero with an ε₂ under 2, or under 5 if that zero is sharp. The strongest peak of energy loss can lie far higher. Over 8 eV ε₁ often grazes zero, so the plasmon can be many eV wide, and another zero could have counted. Its energy hasn't been tested against measurement.", "The remaining notes are on the crystal's structure and ground state.", "A real form can lie above another if it is made at high pressure or temperature. DFT can also misrank two forms, as r²SCAN puts rutile above anatase, and hcp Co above bcc."], "structure": {"cell": {"a": 3.614, "c": 3.448}, "sites": [["Mg", "2a", 0, 0, 0]], "relaxed_in": "r²SCAN", "starting_structure": "a calculated one from the Materials Project"}, "values": {"unscreened_plasma_energy_of_free_electrons_eV": 8.25, "least_unscreened_plasma_energy_over_polarisations_eV": 7.94, "polarisation_of_plasmon_and_onset": "none, as they are those of the mean ε", "lowest_plasmon_eV": 10.89, "interband_onset_eV": null, "reflectance_percent": {"450 nm": 92, "550 nm": 91, "633 nm": 92, "650 nm": 92}, "permittivity_at_633_nm": {"ε1": -30, "ε2": 7.4}, "interband_ε2": {"0.5 eV": 23, "0.75 eV": 102, "1 eV": 89, "1.25 eV": 29, "1.5 eV": 14, "2 eV": 6.3, "3 eV": 1.9, "5 eV": 0.37}, "plasmonic_quality_−ε1/ε2_at_633_nm": 4.1, "colour_CIELAB": {"L*": 97, "a*": 0, "b*": 0, "C*": 0}, "sunlight_absorbed_by_an_opaque_piece_percent": 9, "daylight_through_a_10_nm_film_percent": 26, "width_of_hyperbolic_range_eV": 0.0, "absorption_of_a_small_sphere_in_water_um2_per_um3": {"400 to 700 nm": 4.2, "700 to 1350 nm": 0.8}, "mean_interband_ε2_from_800_to_2500_nm": 59}, "ground_state": {"method": "r²SCAN", "program": "dft", "energy_above_hull_meV_per_atom": 27, "magnetic_order": "none"}, "notes_on_the_results": {"notes": ["The free electrons' plasma energy is 8.25 eV (8.4 across c and 7.9 along c). With the transitions between bands, the lowest plasmon lies at 10.89 eV, where the mean ε₁ rises through zero and ε₂, with the free electrons' part, is 0.05.", "Up to 8 eV, the mean ε₂ of the transitions between bands has a local peak of 138 at 0.9 eV. It is already over 1 at 0.3 eV, the lowest energy that is looked at, so no onset is given. But it falls under 1 higher up. Counting only energies below 5 eV, it stays there longest from 3.59 eV, and that stretch lasts up to 22 eV, as far as is looked. A clear window, in which it stays under 1 just above the plasmon, is looked for only where the plasmon lies under 5 eV.", "The absorption of a small sphere of it in water has no strong, clear peak between 0.5 and 5 eV, but rises to 639 μm² per μm³ by 5 eV. The sphere's plasmon needs ε₁ near −3.5 and a small ε₂.", "The remaining notes are on the crystal's structure and ground state.", "Another structure of this formula, a measured one (COD 9012001) in space group P6_3/mmc, lies 27 meV per atom below the crystal."]}, "run_times": {"this_property": ["r²SCAN single point with independent-particle optics (1 atom, 14×14×14 k-mesh, 8 empty bands): 28 s on 4 vCPUs (AMD EPYC)."]}}